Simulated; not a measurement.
{"formula": "Zr2VTe4", "space_group": "C2/m", "property": "band gap", "method": {"name": "HSE06, without phonons or spin–orbit coupling", "program": "dft", "known_error": "In our tests HSE06 left no gap in two magnets that are measured to have one of about 1 eV or more."}, "notes": ["The calculation keeps the crystal's symmetry, so it could miss a gap that needs orbitals or charges to order, or atoms to pair.", "The remaining notes are on the crystal's structure and ground state.", "r²SCAN+rVV10 can give a metal moments that are too large, or that the real one lacks, and can choose the wrong order."], "caution": "The crystal's structure or ground state is in some doubt; see the notes after the results.", "values": {"band_gap_eV": 0.0}, "structure": {"cell": {"a": 14.985, "b": 3.921, "c": 6.991, "beta": 117.07}, "sites": [["Zr", "4i", 0.2513, 0, 0.2832], ["V", "2a", 0, 0, 0], ["Te", "4i", 0.1064, 0, 0.4444], ["Te", "4i", 0.3759, 0, 0.0442]], "relaxed_in": "r²SCAN+rVV10", "starting_structure": "a calculated one from the Alexandria database"}, "ground_state": {"method": "r²SCAN+rVV10", "program": "dft", "energy_above_hull_meV_per_atom": 0, "band_gap_eV": 0.0, "band_gap_with_spin_orbit_eV": 0.0, "magnetic_order": "antiferromagnetic"}, "notes_on_the_results": {"notes": ["The remaining notes are on the crystal's structure and ground state.", "In its magnetic order, a distortion shifts atoms by up to 0.02 Å, which is averaged out in the structure that is given."]}, "run_times": {"this_property": ["HSE06 single point with band energies, 2 runs (14 atoms, 48 k-points, bands at 10 k-points, spin-polarised): 64 to 67 s each on 32 vCPUs (AMD EPYC).", "PBEsol+U single point, 2 runs (14 atoms, 8 k-points, spin-polarised): 10 to 11 s each on 4 vCPUs (AMD EPYC).", "PBEsol+U search for the lowest filling of the orbitals (14 atoms, 8 k-points, spin-polarised, light settings): 57 s on 4 vCPUs (AMD EPYC).", "Together these used 75 vCPU-minutes."]}}